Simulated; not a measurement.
{"formula": "Rb2S", "space_group": "Fm-3m", "property": "a structure, formation energy and energy above competing phases from up to four learned potentials", "method": {"name": "a look by learned potentials, starting from the crystal as relaxed in r²SCAN+rVV10", "program": "UPET 0.3.1; MACE 0.3.16; ASE 3.30", "run_in": "the learned potential PET-MAD", "as_run": ["Learned potentials relaxed the crystal again, with its symmetry kept, so the structure and all values here come from their relaxations and not from DFT's. They give no moments and no gap. This is PET-MAD's structure."], "in_general": "Up to four learned potentials, and not DFT, relax the crystal, its elements and its likeliest competing phases: PET-MAD 1.6 and PET-OMATPES, which learned r²SCAN, and PET-OMat and MACE-MPA-0, which learned PBE. The first that suits it gives the values. None has dispersion or tells magnetic orders apart. For nine in ten dense, nonmagnetic crystals, volume was within 1% of r²SCAN's, and energy above competing phases within 25 meV per atom. ASE relaxes each structure, and our own scripts compare their energies. A gas is taken as a solid, with a fixed correction to r²SCAN's gas in the potentials that learned that functional."}, "notes": ["potential | learned from | space group | volume (Å³ per atom) | formation energy (eV per atom) | height above the lowest mixture (meV per atom) | height above the formula's lowest other listed structure (meV per atom)", "Fixed settings of the potentials' relaxations of a crystal and its competing phases, unless a run says otherwise: BFGS moves the atoms and the cell together, in steps of up to 0.15 Å, until the forces are under 0.003 eV/Å or ten energies in a row lie within 0.04 meV per atom. It stops after 300 steps, or fewer in a cell of over 20 atoms, and has then settled only if its energy moved by under 2 meV per atom in the last fifth of those steps."], "values": {"volume_in_a_learned_potential_at_its_own_relaxed_structure_in_Å³_per_atom": 38.86, "formation_energy_in_a_learned_potential_at_its_own_relaxed_structures_in_eV_per_atom": -1.219, "energy_above_competing_phases_in_a_learned_potential_at_its_own_relaxed_structures_in_meV_per_atom": -413}, "structure": {"cell": {"a": 7.707}, "sites": [["Rb", "8c", 0.25, 0.25, 0.25], ["S", "4a", 0, 0, 0]], "relaxed_in": "r²SCAN+rVV10", "starting_structure": "a measured one from the Crystallography Open Database"}, "notes_on_the_results": {"notes": ["Learned potentials relaxed the crystal again, with its symmetry kept, so the structure and all values here come from their relaxations and not from DFT's. They give no moments and no gap. This is PET-MAD's structure.", "Relaxed Rb₂S: space group Fm-3m, 3 atoms in the primitive cell, 38.86 Å³ per atom, 2.89 g/cm³", "{\"group\": \"Fm-3m\", \"cell\": {\"a\": 7.754}, \"sites\": [[\"Rb\", \"8c\", 0.25, 0.25, 0.25], [\"S\", \"4a\", 0, 0, 0]]}", "Neighbours: Rb has 4 S at 3.36 Å [RbS₄ tetrahedron]. S has 8 Rb at 3.36 Å [SRb₈ cube]. The shortest Rb–Rb distance is 3.88 Å.", "PET-MAD | r²SCAN | Fm-3m | 38.86 | −1.219 | −413 | −10", "PET-OMATPES | r²SCAN | Fm-3m | 39.31 | −1.276 | −433 | −12", "PET-OMat | PBE | Fm-3m | 40.09 | −1.002 | −333 | −27", "MACE-MPA-0 | PBE | Fm-3m | 39.86 | −1.010 | −334 | −29", "Each potential's energies are on its own scale. It relaxed the elements too, and the listed phases that were likeliest to compete: 5 compounds of other formulas and one other structure of this formula. In PET-MAD the energy above these competing phases is −413 meV per atom, which is the height above the mixture.", "In PET-MAD, PET-OMATPES and PET-OMat, the lowest mixture is 53% Rb₂S₂ (from the Materials Project, space group P-62m) and 47% Rb₆S (from Alexandria, space group P-31m), by atoms. In MACE-MPA-0, it is 53% Rb₂S₂ (from the Materials Project, space group Immm) and 47% Rb₆S (from Alexandria, space group P-31m), by atoms. In each potential, the formula's lowest other listed structure is Rb₂S (from the Materials Project, space group Pnma).", "Relaxing the crystal took 2 steps in PET-MAD, 2 steps in PET-OMATPES (from PET-MAD's result), 3 steps in PET-OMat and 3 steps in MACE-MPA-0."]}, "run_times": {"this_calculation": ["The learned potentials MACE-MPA-0, PET-MAD, PET-OMat and PET-OMATPES, relaxation in each, 11 runs: from 16 s (1 atom) to 1.9 min (32 atoms) on 4 vCPUs, summing to 5.7 min."]}}